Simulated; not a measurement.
{"material": "amorphous Ge₂Sb₂Se₄Te", "nominal_atomic_percent": {"Ge": 22.22, "Sb": 22.22, "Se": 44.44, "Te": 11.11}, "how_its_cells_were_made": "A learned potential (a NEP) cooled 6 melts of about 99 atoms (starting temperature 1200 K) at 0.7 K/ps, under 0.3 GPa, and another, PET-MAD, annealed them. VASP, in r²SCAN+rVV10 without spin, then relaxed each glass's atoms and volume at 0 K. The melts were cooled under a load, which was chosen to bring six trial glasses near their measured densities. So fast a quench leaves more disorder than a real glass has, and the composition may really crystallise or unmix.", "cells": 6, "density": {"method": "The volume that VASP's r²SCAN+rVV10 gave after the learned potential's quench.", "known_error": "It was about 4% under the measured density in 32 chalcogenide glasses and films.", "g_per_cm3": 5.03}, "thermal_conductivity": {"method": "Calculated by the harmonic theory of Allen and Feldman, in r²SCAN+rVV10 without spin, by our plane-wave PAW DFT code. That relaxed each cell's atoms again at its volume, to 0.003 eV/Å, and found its force constants by perturbation theory, at 300 eV and Γ. They were interpolated to 4×4×4 wavevectors, with the long-ranged forces of the Born charges. Those forces are left out in cells 4 and 5, and the levels there are smeared by 0.05 eV. A mode's diffusivity sums its couplings to the others by the heat flux, and we gave that sum's delta function a Gaussian's standard deviation of 0.34 to 0.37 meV, which is four spacings of the lower half of the modes. The modes have Bose–Einstein statistics, and the structure is frozen at every temperature. Anharmonicity, the long free paths of sound waves, any electrons' heat and a film's interfaces are left out.", "known_error": "It usually reads low, and it failed its check on changes. For about 35 chalcogenide glasses and films at room temperature, it gave a median of about 0.75 of the measured value, and 0.6 to 1.15 for eight in ten. Most bulk selenides read about 0.7, as did Ge₂Sb₂Te₅, the best-measured film, while one laboratory's films and two Te-rich glasses mostly read high. It followed the changes among bulk Ge–Ga–Se glasses, but among like tellurides it did worse than assuming none. Other temperatures are unchecked, and many such glasses soften or crystallise below 600 K.", "numerical_tests": "In tests on about ten chalcogenide cells, another k-point moved the value at 300 K by up to 4%, and the recommended 500 eV by about 1% at most. Leaving out the Born charges' forces lowered it by 2 to 6%. VASP's force constants, with our own sum, gave 7% more in one cell. Twice the atoms moved GeSe₂'s by −1 ± 3%.", "cautions": ["Some of these results are doubtful; see the notes after them."], "at_300_k_w_per_m_k": 0.144, "its_standard_error_over_the_cells": 0.003, "by_cell_at_300_k_w_per_m_k": {"1": 0.144, "2": 0.147, "3": 0.146, "4": 0.134, "5": 0.142, "6": 0.154}, "thermal_diffusivity_at_300_k_mm2_per_s": 0.111, "by_temperature_w_per_m_k": {"100 K": 0.133, "150 K": 0.139, "200 K": 0.142, "250 K": 0.144, "300 K": 0.144, "400 K": 0.145, "500 K": 0.146, "600 K": 0.146}, "notes_on_the_results": {"cautions": ["In cells 1 and 2, some interpolated modes away from Γ are imaginary, and are left out.", "Cell 5: Its response to a field was very uneven, or off by over 10% by the program's estimate, so it was run again without the field."]}}, "minimum_thermal_conductivity": {"method": "Cahill and Pohl's formula, for comparison, with the speeds of sound from Voigt's averages of VASP's r²SCAN+rVV10 elastic constants. For those a learned potential proposed how the ions follow a strain.", "known_error": "It reads high. For about 35 chalcogenides, the value at 300 K was a median 1.3 times the measured one, and 1.1 to 2.1 for eight in ten. Such cells' Young's moduli average about 14% under the measured ones, so the speeds are probably a little low.", "longitudinal_and_transverse_speeds_km_per_s": [2.29, 1.23], "at_300_k_w_per_m_k": 0.27, "at_high_temperature_w_per_m_k": 0.27}, "thermodynamics": {"method": "Our harmonic sums over the same r²SCAN+rVV10 modes of our DFT code, at constant volume.", "known_error": "They weren't checked against measurements. They leave out anharmonicity, expansion, the glass transition and the configurational entropy.", "heat_capacity_j_per_g_k": {"100 K": 0.201, "150 K": 0.232, "200 K": 0.247, "250 K": 0.255, "300 K": 0.259, "400 K": 0.264, "500 K": 0.266, "600 K": 0.267}, "vibrational_entropy_at_300_k_j_per_k_and_mole_of_atoms": 43.6, "zero_point_energy_mev_per_atom": 23.5}, "vibrations": {"method": "Our sums over the same harmonic r²SCAN+rVV10 modes and Allen–Feldman diffusivities of our DFT code, with the cells pooled. A participation ratio is 1 where all atoms share a mode's energy equally.", "known_error": "They weren't checked against measurements. In four cells of various glasses, VASP's wavenumbers agreed within about 5 cm⁻¹ (root mean square). So small a cell describes the lowest band poorly, and overstates a localised mode's participation ratio.", "columns": ["per cent of the modes", "their mean diffusivity in mm²/s", "per cent of the conductivity at 300 K", "their mean participation ratio at Γ", "per cent of the infrared intensity at Γ, by the Born charges of cells 1, 2, 3 and 6"], "by_wavenumber_per_cm": {"0 to 20": [2.5, 0.494, 11.7, 0.39, 0.3], "20 to 40": [9.0, 0.287, 24.2, 0.47, 1.7], "40 to 60": [12.2, 0.194, 22.1, 0.46, 4.2], "60 to 80": [12.3, 0.142, 16.3, 0.45, 6.1], "80 to 100": [11.0, 0.103, 10.5, 0.4, 7.9], "100 to 120": [7.5, 0.066, 4.6, 0.3, 6.0], "120 to 140": [5.2, 0.042, 2.0, 0.18, 7.4], "140 to 160": [6.4, 0.038, 2.2, 0.17, 11.7], "160 to 180": [6.3, 0.031, 1.7, 0.15, 11.6], "180 to 200": [6.8, 0.034, 2.0, 0.15, 12.1], "200 to 220": [6.9, 0.026, 1.6, 0.13, 7.9], "220 to 240": [3.8, 0.014, 0.4, 0.08, 5.4], "240 to 260": [3.8, 0.014, 0.4, 0.07, 7.1], "260 to 280": [2.7, 0.011, 0.2, 0.06, 5.1], "280 to 300": [2.9, 0.006, 0.1, 0.05, 4.2], "300 to 320": [0.7, 0.002, 0.0, 0.03, 1.4]}}, "dielectric_response": {"method": "Perturbation theory in r²SCAN+rVV10 by our DFT code, on one shifted k-point, with the ions' part from the harmonic modes at Γ. One soft mode can dominate that part in a cell, so these are medians over cells 1, 2, 3 and 6.", "known_error": "These weren't checked against measurements, and defect levels in a quenched cell's gap can inflate them. In 99 chalcogenide cells the electronic constant was a median 6% above that of a method in VASP, and the static one 9%. In cells 1, 2 and 3, the program warned that the k-points may be too few for this response.", "electronic_dielectric_constant": 11.1, "static_dielectric_constant": 21.3, "mean_born_charges_e": {"Ge": 2.18, "Sb": 2.48, "Se": -1.91, "Te": -1.64}}, "run_times": ["melt and quench on a learned NEP in LAMMPS, and an anneal on PET-MAD-S 1.6, 6 runs (99 atoms): 1,078 to 1,257 s each on 4 vCPUs (AMD EPYC).", "r²SCAN+rVV10 relaxation, perturbation theory with a field and Allen–Feldman sums in our DFT code, 5 runs (99 atoms): 1,013 to 1,190 s each on 16 vCPUs (AMD EPYC).", "r²SCAN+rVV10 relaxation, perturbation theory and Allen–Feldman sums in our DFT code, 2 runs (99 atoms): 903 to 910 s each on 16 vCPUs (AMD EPYC)."]}